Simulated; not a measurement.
{"property": "binding energies and charge levels of a defect pair", "host": "hafnon, HfSiO₄", "formula": "HfSiO4", "space_group": "I4_1/amd", "defect": "F on a site of O next to La on a site of Hf", "symbol": "F_O–La_Hf", "method": "The defects' values and the gaps are calculated by DFT, and not measured. The main ones are the hybrid HSE06's, with PBE0's and r²SCAN's beside them where those were obtained. The program is the DFT code, a plane-wave PAW code, at 420 eV, with one mean-value k-point in each supercell. In every functional the cell is held at r²SCAN's lattice, and the host's sites and the distances between them are r²SCAN's. At each charge r²SCAN relaxed many starts in the small cell (sites, bonds made or broken, spins and random moves), and the best of those in the main cell. HSE06 then relaxed the best few at the charges that might be stable, with further starts where a carrier might settle on one atom. PBE0, whose gap is wider, relaxed HSE06's lowest states again. Charged cells have Kumagai and Oba's correction (Phys. Rev. B 89, 195205), by our own code, with the static permittivity. Band edges are the perfect crystal's in the same functional, a hybrid's from a coarse mesh plus r²SCAN's change to a fine one, and they aren't shifted to the measured gap. As a check of the size, r²SCAN's lowest structures were relaxed again in the large cell. There is no spin–orbit coupling, dispersion term or vibrational energy. Each run's spin is collinear and fixed. Open shells with no net spin were tried only on dangling bonds in a covalent crystal, or where some moments had turned over by themselves. Holes on separate anions were mostly tried only with parallel spins, so their net spin is undecided.", "known_error": "Against 60 measured levels of pairs, most of them in Si and none a deep one in an oxide, this method's HSE06 missed by 0.09 eV on average and by at most 0.42, so close levels or spins may be in the wrong order, and 14 of the 60 came out metastable or at or beyond a band's edge. Against 18 measured binding energies HSE06 missed by 0.21 eV on average and by at most 0.74, nearly always binding too strongly. Other functionals' values weren't checked against measurements. Levels in wide-gap oxides and nitrides are probably less sure, since they move with the share of exact exchange. The large cell moved about 95% of r²SCAN's levels and bindings by 0.09 eV or less, though it tends to move a layered host's further. Searching 61 defects again, with three times the random moves, found a lower state in HSE06 for 5 of them, by 0.2 to 0.5 eV, and at 7 of 183 stable charges.", "definitions": "The two parts are nearest neighbours of their kinds of site, and an interstitial lies beside its partner or on an atom beside it. A binding energy is the separate parts' energy less the pair's, so it's positive where they attract. At a fixed charge the parts share it in the cheapest way that their counted states allow, which may leave a hole (h⁺) or an electron (e⁻) to the crystal. At a given Fermi level each has its own stable charge, and electrons come and go at that level. A neutral defect is the lowest of its neutral state and its charged ones with their carriers given to the crystal, at the band's edge or self-trapped. Each charge has the lowest sites, shape and spin that were found for it, so a level may join states on unlike sites. Levels are thermodynamic. Stable charges, structures and unlabelled values are HSE06's. A level at or just beyond an edge is of a localised state, and may lie inside the real gap, above all where HSE06's is too narrow. Another functional's values are for the same charges, from its own valence band, and may lie outside its own gap. They're left out where no such state was obtained in it, or its lowest isn't counted. A state isn't counted if a carrier has over 30% of its weight spread on the far half of the atoms, so shallow, hydrogen-like levels are missing, and such a donor or acceptor shows as charged across the gap. Nor is one in which the host breaks down at an extreme charge, by joining its anions with more holes than the parts bring or by further atoms leaving their sites, though most that have a milder charge's shape do count, as do most pairs with v_O at +2. Such states weren't searched in full. A state's energy is its cell's less the perfect cell's, with its electrons exchanged at the valence band's top and no reservoir for its atoms. Its nearest atoms are in Å from its middle. An atom's moment is the spin in its share of the cell, which can be a neighbour's dangling bond's. A small v is a vacancy.", "notes_with_values_in_HSE06_unless_they_name_another_method": ["Some of these results are doubtful; see the notes after them."], "band_gap_eV": {"HSE06": 7.24, "PBE0": 8.02, "r2SCAN": 6.0}, "binding_energies": {"at_fixed_charge": [{"reaction": "F_O(+1) + La_Hf(0) → F_O–La_Hf(+1)", "binding_eV": {"HSE06": 0.4, "PBE0": 0.4, "r2SCAN": 0.41}}, {"reaction": "F_O(+1) + La_Hf(-1) → F_O–La_Hf(0)", "binding_eV": {"HSE06": 0.66, "PBE0": 0.66, "r2SCAN": 0.66, "r2SCAN_in_the_large_cell": 0.65}}, {"reaction": "F_O(-1) + La_Hf(-1) → F_O–La_Hf(-2)", "binding_eV": {"HSE06": -0.03, "PBE0": -0.03, "r2SCAN": -0.01, "r2SCAN_in_the_large_cell": 0.01}}], "by_fermi_level_in_HSE06": [{"fermi_level": "the valence band's top", "reaction": "F_O(+1) + La_Hf(+1) + e⁻ → F_O–La_Hf(+1)", "binding_eV": {"HSE06": 0.07}}, {"fermi_level": "mid-gap", "reaction": "F_O(+1) + La_Hf(-1) → F_O–La_Hf(0)", "binding_eV": {"HSE06": 0.66}}, {"fermi_level": "the conduction band's bottom", "reaction": "F_O(-1) + La_Hf(-1) → F_O–La_Hf(-2)", "binding_eV": {"HSE06": -0.03}}], "between_neutral_defects_in_HSE06": {"binding_eV": {"HSE06": 6.35}, "with_their_carriers_in_the_crystal": []}, "further_apart_in_r2SCAN": {"charge": 0, "about": "Some pairings beyond nearest neighbours, on the nearest pair's kinds of site, each relaxed once at its spin, with no search. A negative energy means that it's bound more strongly.", "pairings": [{"sites_apart_Å": 4.04, "energy_above_the_nearest_pair_eV": {"r2SCAN": 0.43}}, {"sites_apart_Å": 4.24, "energy_above_the_nearest_pair_eV": {"r2SCAN": 0.34}}, {"sites_apart_Å": 4.35, "energy_above_the_nearest_pair_eV": {"r2SCAN": 0.39}}, {"sites_apart_Å": 4.53, "energy_above_the_nearest_pair_eV": {"r2SCAN": 0.16}}, {"sites_apart_Å": 4.89, "energy_above_the_nearest_pair_eV": {"r2SCAN": 0.35}}]}}, "stable_charges_in_HSE06": [1, 0, -2], "charge_transition_levels": [{"transition": "(+1/0)", "above_valence_band_eV": {"HSE06": 0.26, "PBE0": 0.64, "r2SCAN": -0.12}, "below_conduction_band_in_HSE06_eV": 6.98}, {"transition": "(0/-2)", "above_valence_band_eV": {"HSE06": 5.82, "PBE0": 6.21, "r2SCAN": 4.99, "r2SCAN_in_the_large_cell": 4.98}, "below_conduction_band_in_HSE06_eV": 1.42}], "levels_of_metastable_charges_between": [{"transition": "(0/-1)", "above_valence_band_eV": {"HSE06": 6.52, "r2SCAN": 5.59}, "below_conduction_band_in_HSE06_eV": 0.72}, {"transition": "(-1/-2)", "above_valence_band_eV": {"HSE06": 5.11, "r2SCAN": 4.38}, "below_conduction_band_in_HSE06_eV": 2.13}], "parts_alone": {"F_O": {"stable_charges_in_HSE06": [1, -1], "charge_transition_levels": [{"transition": "(+1/-1)", "above_valence_band_eV": {"HSE06": 5.47, "PBE0": 5.87, "r2SCAN": 4.65, "r2SCAN_in_the_large_cell": 4.65}, "below_conduction_band_in_HSE06_eV": 1.77}], "levels_of_metastable_charges_between": [{"transition": "(+1/0)", "above_valence_band_eV": {"HSE06": 6.21, "r2SCAN": 5.32}, "below_conduction_band_in_HSE06_eV": 1.03}, {"transition": "(0/-1)", "above_valence_band_eV": {"HSE06": 4.73, "r2SCAN": 3.98}, "below_conduction_band_in_HSE06_eV": 2.51}]}, "La_Hf": {"stable_charges_in_HSE06": [1, 0, -1], "charge_transition_levels": [{"transition": "(+1/0)", "above_valence_band_eV": {"HSE06": 0.33, "PBE0": 0.71, "r2SCAN": -0.12}, "below_conduction_band_in_HSE06_eV": 6.91}, {"transition": "(0/-1)", "above_valence_band_eV": {"HSE06": 0.52, "PBE0": 0.9, "r2SCAN": 0.12}, "below_conduction_band_in_HSE06_eV": 6.72}]}}, "states": [{"method": "HSE06", "charge": 2, "stable_for_fermi_levels_eV": null, "net_spin_μB": 2, "structure": "One La lies on an 8-fold site of Hf, with 7 O at 2.24 to 2.55 Å and 1 F at 2.40 Å. One F lies on a 3-fold site of O, with 1 Si at 1.65 Å, 1 La at 2.40 Å and 1 Hf at 2.48 Å. Those two atoms are 2.40 Å apart. Its largest moments, in μB, are 0.55 on O, 0.45 on O, 0.44 on O and 0.35 on O.", "energy_eV": {"HSE06": 9227.843}, "of_which_Kumagai_Oba_correction_eV": 0.433}, {"method": "HSE06", "charge": 1, "stable_for_fermi_levels_eV": [0.0, 0.26], "net_spin_μB": 1, "structure": "One La lies on an 8-fold site of Hf, with 7 O at 2.24 to 2.46 Å and 1 F at 2.40 Å. One F lies on a 3-fold site of O, with 1 Si at 1.64 Å, 1 La at 2.40 Å and 1 Hf at 2.47 Å. Those two atoms are 2.40 Å apart. Its largest moments, in μB, are 0.55 on O and 0.33 on O.", "energy_eV": {"HSE06": 9227.715}, "of_which_Kumagai_Oba_correction_eV": 0.126, "nearest_atoms": ["La -0.04 1.16 0.29", "F 0.04 -1.16 -0.29", "Si 0.02 -2.45 -1.31", "O 0.01 3.37 -0.09", "O 2.24 1.07 0.66", "O 0.01 -3.49 -0.11", "O -0.01 2.36 2.37", "O -2.45 1.09 0.60", "O -1.25 1.05 -1.82", "O -0.02 -0.21 2.32", "O 1.29 1.07 -1.78", "Hf 0.02 -2.29 1.90", "O 1.24 -2.29 -2.32", "O -1.21 -2.26 -2.31", "O 2.04 -2.17 1.34", "O -2.01 -2.16 1.33", "O -4.80 0.83 1.06", "O -6.52 -0.09 2.20"], "next_state_found": {"method": "HSE06", "higher_by_eV": {"HSE06": 0.17}, "net_spin_μB": 1, "structure": "One F lies on a 3-fold site of O, with 1 Si at 1.64 Å, 1 La at 2.40 Å and 1 Hf at 2.47 Å. One La lies on an 8-fold site of Hf, with 7 O at 2.24 to 2.45 Å and 1 F at 2.40 Å. Those two atoms are 2.40 Å apart. Its largest moments, in μB, are 0.18 on O, 0.17 on O, 0.13 on O and 0.13 on O."}}, {"method": "HSE06", "charge": 0, "stable_for_fermi_levels_eV": [0.26, 5.82], "net_spin_μB": 0, "structure": "One La lies on an 8-fold site of Hf, with 7 O at 2.25 to 2.47 Å and 1 F at 2.40 Å. One F lies on a 3-fold site of O, with 1 Si at 1.64 Å, 1 La at 2.40 Å and 1 Hf at 2.46 Å. Those two atoms are 2.40 Å apart.", "energy_eV": {"HSE06": 9227.978}, "of_which_Kumagai_Oba_correction_eV": 0, "nearest_atoms": ["La -0.01 1.17 0.28", "F 0.01 -1.17 -0.28", "Si 0.00 -2.45 -1.30", "O -0.01 3.39 -0.08", "O 2.26 1.05 0.65", "O -2.28 1.03 0.66", "O -0.01 -3.49 -0.10", "O -0.01 2.37 2.38", "O -1.29 1.06 -1.80", "O 1.28 1.06 -1.80", "Hf 0.00 -2.29 1.91", "O -0.01 -0.22 2.32", "O 1.22 -2.29 -2.31", "O -1.23 -2.28 -2.30", "O 2.03 -2.18 1.34", "O -2.04 -2.18 1.34"], "next_state_found": {"method": "HSE06", "higher_by_eV": {"HSE06": 0.08}, "net_spin_μB": 0, "structure": "One F lies on a 3-fold site of O, with 1 Si at 1.67 Å, 1 Hf at 2.38 Å and 1 La at 2.55 Å. One La lies on an 8-fold site of Hf, with 7 O at 2.29 to 2.46 Å and 1 F at 2.55 Å. Those two atoms are 2.55 Å apart."}}, {"method": "HSE06", "charge": -1, "stable_for_fermi_levels_eV": null, "net_spin_μB": 1, "structure": "One La lies on an 8-fold site of Hf, with 7 O at 2.31 to 2.46 Å and 1 F at 2.42 Å. One F lies 0.36 Å from a 3-fold site of O, with 1 Si at 1.85 Å, 1 O at 2.24 Å, 1 Hf at 2.38 Å and 1 La at 2.42 Å. Those two atoms are 2.42 Å apart. Its largest moments, in μB, are 0.40 on Si.", "energy_eV": {"HSE06": 9234.495}, "of_which_Kumagai_Oba_correction_eV": 0.129}, {"method": "HSE06", "charge": -2, "stable_for_fermi_levels_eV": [5.82, 7.24], "net_spin_μB": 0, "structure": "One Si lies between the sites, with 3 O at 1.64 to 1.67 Å and 1 Si at 2.30 Å. One La lies on an 8-fold site of Hf, with 1 F at 2.28 Å and 7 O at 2.31 to 2.46 Å. One F lies on a 3-fold site of O, with 1 Hf at 2.09 Å, 1 La at 2.28 Å, 4 O at 2.30 to 2.70 Å and 1 Si at 2.54 Å. A 4-fold site of Si is empty, 1.04 Å from the Si, 3.59 Å from the La and 1.57 Å from the F.", "energy_eV": {"HSE06": 9239.609}, "of_which_Kumagai_Oba_correction_eV": 0.498, "nearest_atoms": ["Si 0.00 -1.79 -0.98", "La -0.01 2.44 0.92", "F 0.01 0.18 0.63", "O 0.00 -2.13 0.63", "O -1.21 -0.89 -1.69", "O 1.21 -0.89 -1.70", "Hf 0.00 -0.89 2.43", "Si -0.01 -3.87 -1.97", "O 2.27 2.47 1.29", "O -2.29 2.48 1.30", "O 0.00 4.73 0.55", "O -1.29 2.45 -1.17", "O 0.01 3.74 3.00", "O -0.01 1.17 3.02", "O 1.29 2.45 -1.17", "O -0.03 -2.90 -3.37", "O 2.08 -0.81 2.02", "O -2.08 -0.81 2.02", "Hf 0.01 -0.81 -3.64", "O 1.25 -4.36 -0.94", "O -1.26 -4.35 -0.94"], "next_state_found": {"method": "HSE06", "higher_by_eV": {"HSE06": 0.21}, "net_spin_μB": 0, "structure": "One Si lies between the sites, with 3 O at 1.61 to 1.66 Å and 1 Si at 2.25 Å. One F lies on a 3-fold site of O, with 1 Hf at 2.02 Å, 1 La at 2.42 Å and 1 O at 2.55 Å. One La lies on an 8-fold site of Hf, with 7 O at 2.31 to 2.49 Å and 1 F at 2.42 Å. A 4-fold site of Si is empty, 1.14 Å from the Si, 1.74 Å from the F and 2.93 Å from the La."}}, {"method": "HSE06", "charge": -3, "stable_for_fermi_levels_eV": null, "net_spin_μB": 1, "structure": "One La lies 0.33 Å from an 8-fold site of Hf, with 7 O at 2.33 to 2.63 Å, 1 F at 2.48 Å and 1 Si at 3.01 Å. One F lies between the sites, with 1 Si at 1.84 Å, 2 O at 2.15 to 2.27 Å, 1 Hf at 2.38 Å and 1 La at 2.48 Å. A 3-fold site of O is empty, 1.79 Å from the La and 1.66 Å from the F. Those two atoms are 2.48 Å apart. Its largest moments, in μB, are 0.42 on Hf, 0.13 on La and 0.10 on Si.", "energy_eV": {"HSE06": 9247.189}, "of_which_Kumagai_Oba_correction_eV": 1.122}, {"method": "HSE06", "charge": -4, "stable_for_fermi_levels_eV": null, "net_spin_μB": 0, "structure": "One La lies on an 8-fold site of Hf, with 7 O at 2.33 to 2.54 Å, 1 F at 2.41 Å and 2 Si at 2.84 to 2.87 Å. One F lies between the sites, with 2 Si at 2.04 to 2.36 Å, 1 Hf at 2.20 Å, 4 O at 2.23 to 2.58 Å and 1 La at 2.41 Å. A 3-fold site of O is empty, 2.00 Å from the La and 1.28 Å from the F. Those two atoms are 2.41 Å apart. Of the host's other atoms, these have drawn together: Si–Si from 3.61 to 2.60 Å. Of the host's other atoms, these have drawn apart: O–Si from 1.62 to 2.45 Å.", "energy_eV": {"HSE06": 9254.466}, "of_which_Kumagai_Oba_correction_eV": 1.976}, {"method": "HSE06", "charge": -5, "stable_for_fermi_levels_eV": null, "net_spin_μB": 1, "structure": "One F lies between the sites, with 2 Si at 1.77 to 2.18 Å, 3 O at 2.24 to 2.28 Å and 1 La at 2.52 Å. One La lies 0.34 Å from an 8-fold site of Hf, with 7 O at 2.33 to 2.60 Å and 1 F at 2.52 Å. A 3-fold site of O is empty, 3.09 Å from the F and 1.80 Å from the La. Those two atoms are 2.52 Å apart. Of the host's other atoms, these have drawn together: Si–Si from 3.61 to 2.36 Å. Of the host's other atoms, these have drawn apart: Si–O from 1.62 to 2.52 Å. Its largest moments, in μB, are 0.39 on Hf, 0.18 on La and 0.13 on Si.", "energy_eV": {"HSE06": 9261.943}, "of_which_Kumagai_Oba_correction_eV": 2.941}, {"method": "HSE06", "charge": -6, "stable_for_fermi_levels_eV": null, "net_spin_μB": 0, "structure": "One F lies between the sites, with 2 Si at 1.79 to 1.97 Å, 4 O at 2.23 to 2.32 Å and 1 La at 2.55 Å. One La lies on an 8-fold site of Hf, with 7 O at 2.32 to 2.57 Å and 1 F at 2.55 Å. A 3-fold site of O is empty, 3.24 Å from the F and 1.86 Å from the La. Those two atoms are 2.55 Å apart. Of the host's other atoms, these have drawn together: Si–Si from 3.61 to 2.35 Å. Of the host's other atoms, these have drawn apart: Si–O from 1.62 to 2.53 Å.", "energy_eV": {"HSE06": 9269.639}, "of_which_Kumagai_Oba_correction_eV": 4.2}], "search": {"charges_tried": [-6, -5, -4, -3, -2, -1, 0, 1, 2], "r2SCAN_relaxations_in_the_small_cell": 450, "r2SCAN_relaxations_in_the_main_cell": 57, "HSE06_relaxations": 45}, "host_crystal": {"lattice": "relaxed in r²SCAN", "primitive_cell_Å": ["3.2908 3.2908 2.9857", "-3.2908 -3.2908 2.9857", "3.2908 -3.2908 -2.9857"], "atoms_Å": ["Hf 0.0000 -1.6454 0.7464", "Hf 3.2908 -1.6454 2.2393", "Si 3.2908 -1.6454 -0.7464", "Si 0.0000 -1.6454 3.7321", "O 3.2908 -2.8605 -1.8219", "O 0.0000 -0.4302 4.8076", "O 1.2151 -1.6454 2.6566", "O 2.0756 -1.6454 0.3291", "O 0.0000 -3.7210 1.1637", "O 3.2908 0.4302 1.8219", "O -1.2151 -1.6454 2.6566", "O 4.5059 -1.6454 0.3291"], "static_permittivity_in_r2SCAN_xx_yy_zz": [11.6, 11.6, 11.6], "supercells": {"small": {"atoms": 96, "nearest_image_Å": 11.1}, "main": {"atoms": 180, "nearest_image_Å": 13.7, "matrix": [[3, 1, 1], [-1, 0, 2], [-2, -3, -2]], "k_point": [0.23, -0.23, 0.25]}, "large": {"atoms": 360, "nearest_image_Å": 15.9}}}, "notes_on_the_results": {"notes_with_values_in_HSE06_unless_they_name_another_method": ["F_O–La_Hf(-2) has more of the host's atoms off their sites than at 0, so its further carriers may be held by the rearranged host as much as by the defect.", "F_O(-1) has more of the host's atoms off their sites than at +1, so its further carriers may be held by the rearranged host as much as by the defect.", "As the cell gives it, F_O would also take the charge -3 within 0.3 eV of the conduction band. That isn't counted, as those electrons may be the host's own, and so may those of any level as near to that band.", "As the cell gives it, La_Hf would also take the charge -3 within 0.3 eV of the conduction band. That isn't counted, as those electrons may be the host's own, and so may those of any level as near to that band.", "La_Hf(-5) has a state in which atoms of the host have left their sites to take the further electrons, which isn't counted. It would lie under the more positive charges for a Fermi level above 7.21 eV.", "La_Hf(-4) has a state in which atoms of the host have left their sites to take the further electrons, which isn't counted. It would lie under the more positive charges for a Fermi level above 7.14 eV."]}, "run_times": ["search of many r²SCAN relaxations, four at a time, in the small cell, 12 runs (96 atoms): 1,101 to 3,653 s each on 16 vCPUs (AMD EPYC).", "r²SCAN relaxation, in the main cell, 64 runs: 76 to 658 s each on 8 vCPUs (AMD EPYC, Intel Xeon).", "HSE06 band edges, in the primitive cell (12 atoms): 20 s on 32 vCPUs (AMD EPYC).", "r²SCAN band edges, in the primitive cell, 2 runs (12 atoms): 6 to 15 s each on 32 vCPUs (AMD EPYC).", "HSE06 relaxation, in the main cell, 46 runs: 7 to 60 s each on one H100.", "HSE06 relaxation, in the main cell, which ended unfinished, 2 runs: 66 to 79 s each on one H100.", "r²SCAN relaxation, in the large cell, 4 runs: 5 to 13 s each on one H100.", "PBE0 relaxation, in the main cell, 5 runs: 7 to 16 s each on one H100.", "PBE0 band edges, in the primitive cell (12 atoms): 15 s on 32 vCPUs (AMD EPYC)."]}